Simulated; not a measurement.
{"formula": "BeSiN2", "space_group": "Pna2_1", "property": "barrier to an ion's migration", "of": {"ion": "Be", "charge": 2, "mechanism": "vacancy", "path": "the easiest that leads in all three directions"}, "method": {"name": "r²SCAN in a supercell, on paths from nudged elastic bands in the learned potential PET-MAD", "program": "The DFT code, with UPET 0.3.1 and ASE 3.30 for the paths", "known_error": "For doubly charged ions in crystals without moments we have compared only four barriers with measurements, which plain r²SCAN missed by 0.1 to 0.3 eV, three of them too low."}, "notes": ["The barrier is the least energy, above the lowest form of one isolated vacancy, at which the hops that were found join into one network in three directions. The energy to make the vacancy, its binding to other defects, and zero-point motion are left out.", "The potential's own values and the size corrections come from structures that the learned potential PET-MAD relaxed and DFT didn't. The potential was trained on r²SCAN, and has no notion of charge.", "Each energy has its own size correction, for the strain between the defect and its periodic copies, which the potential finds in a cell of 256 atoms. By a sum over point charges, the charge's interaction with its copies makes the barrier too high by about 0.9 eV divided by the static permittivity, which wasn't calculated.", "Fixed settings of the search for hops, unless a run says otherwise: BFGS relaxes the defect's forms to 0.015 eV/Å or for 150 steps, whichever comes first. A band starts with 5 to 9 images between its ends, and has springs of 1 eV/Å² and the improved tangent. FIRE moves it to 0.3 eV/Å or for 25 steps, and then, with its top image climbing and looser limits for the others, to 0.04 eV/Å or for 80 steps. A band that passes a resting place is split there. A top image that hasn't settled is then moved on its own, by BFGS. A hop is given up if its ends relax to other places, if over 0.12 eV/Å is left on its top image, or if an atom jumps over 2.2 Å between images. In a larger cell BFGS relaxes each form and saddle to 0.01 eV/Å or for 110 steps, with a saddle kept from moving along its band. Any band still running 120 minutes into the search is stopped, and so is any relaxation at 180 minutes.", "Fixed settings of DFT's correction of a hop: it takes up to 10 quasi-Newton steps, which start from the potential's force constants and move no atom over 0.2 Å. They end once the next is predicted to change the energy by under 0.02 eV, or 0.06 after the last that is allowed, and that change is added. A saddle whose first forces reach 0.15 eV/Å (rms) is also tested by a step off it, if any step is left.", "The remaining notes are on the crystal's structure and ground state.", "The gap in r²SCAN is typically 20 to 30% too narrow, by our tests."], "caution": "Some of these results are doubtful; see the notes after them.", "values": {"barrier_in_all_three_directions_eV": 2.05, "hops_calculated_in_DFT": [{"between": "two Be sites", "length_Å": 2.87, "saddle_above_the_lowest_form_eV": 1.99}, {"between": "two Be sites", "length_Å": 2.87, "direction": "along ⟨210⟩", "saddle_above_the_lowest_form_eV": 2.05}], "neighbours_of_the_moving_ion": {"at_the_limiting_saddle": "1 N at 1.55 Å", "nearest_other_atom_there": "N at 2.10 Å", "nearest_N_there_had_they_not_moved": "1.43 Å", "nearest_N_when_it_is_on_its_lattice_site": "4 at 1.77 Å"}, "size_correction_in_the_barrier_eV": -0.13, "by_the_learned_potential_alone": {"barrier_in_all_three_directions_eV": 2.04, "energies_along_the_limiting_hop_without_size_correction_eV": [0.0, 0.64, 1.64, 2.17, 1.58, 0.58, 0.0], "limiting_hop_bows_by_Å": 0.4}}, "structure": {"cell": {"a": 4.971, "b": 5.741, "c": 4.673}, "sites": [["Be", "4a", 0.083, 0.1253, 0], ["Si", "4a", 0.0851, 0.6251, -0.0003], ["N", "4a", 0.0847, 0.1281, 0.3795], ["N", "4a", 0.0791, 0.6221, 0.374]], "relaxed_in": "r²SCAN", "starting_structure": "a measured one from the Crystallography Open Database"}, "ground_state": {"method": "r²SCAN", "program": "dft", "energy_above_hull_meV_per_atom": 0, "magnetic_order": "none"}, "notes_on_the_results": {"notes": ["The supercell has 64 atoms and repeats every 8.9 Å, with the crystal's lattice held. The vacancy is made by removing Be²⁺, against a uniform background charge, so no polaron goes with it.", "On the potential's vacancy and saddle, r²SCAN found forces of 0.18 eV/Å (rms). Relaxing them in r²SCAN moved atoms by up to 0.04 Å. That took 1 step for the vacancy and 1 step for the saddle.", "The easiest path, which crosses the crystal along c, takes 1.99 eV, by a calculation that rests partly on structures which only the potential relaxed.", "In the supercell the potential has 2.07 eV for the saddle that limits its own easiest path, and on the same structures, with no atom moved, a second potential, PET-OMat, has 2.18 eV.", "The search follows a limited number of forms and hops, and can miss a lower path. Of 4 candidate hops, 2 were followed to a saddle."]}, "run_times": {"this_property": ["The learned potential PET-MAD, relaxations and nudged elastic bands for a vacancy's hops (63 atoms, at least 2 paths, minima and saddles relaxed again with 255 atoms): 2.4 min on 16 vCPUs (Intel Xeon).", "The learned potential PET-MAD, finite-difference Hessian to precondition DFT's steps, 3 runs (63 atoms): 48 to 57 s each on 4 vCPUs (AMD EPYC), summing to 2.6 min.", "r²SCAN single point, 7 runs (63 atoms, 1 k-point, charged cell): 9 to 10 s each on 4 vCPUs (AMD EPYC), summing to 67 s.", "Together these used 53 vCPU-minutes."]}}